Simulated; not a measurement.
{"formula": "CuMg6MnO8", "space_group": "P4/mmm", "property": "lattice thermal conductivity", "of": {"temperature_K": 300}, "method": {"name": "harmonic phonons by finite displacements in r²SCAN+U", "program": "Our DFT code for the forces and phonopy 4.13 for the interpolation, with our own scripts for the force constants and sums", "known_error": "In our tests of r²SCAN, 11 of 136 crystals with a measured structure had an imaginary mode, and in 7 crystals whose lowest mode was at 20i to 73i cm⁻¹, VASP's lay within 9 cm⁻¹ of it."}, "notes": ["The electrons are smeared by 0.15 eV, which weakens any anomaly that comes from the Fermi surface.", "r²SCAN can invent an imaginary mode in a magnetic metal: in our test it gave a stable ferromagnet (hcp Co) a large one, in two programs.", "The k-points can move a metal's low modes far: in our tests a denser mesh raised one by half in one metal, and made a large imaginary one real in another.", "The remaining notes are on the crystal's structure and ground state.", "r²SCAN binds monovalent Cu in oxides too weakly against divalent Cu and the metal, by about 0.1 eV for each Cu atom in our test against measurement. So it makes Cu₂O unstable against CuO and Cu, though the real one is stable.", "r²SCAN+U can choose the wrong magnetic order, or give one to a crystal that really has none."], "caution": "Some of these results are doubtful; see the notes after them.", "values": {"conductivity_W_per_m_K": null}, "structure": {"cell": {"a": 4.215, "c": 8.56}, "sites": [["Cu", "1a", 0, 0, 0], ["Mg", "1b", 0, 0, 0.5], ["Mg", "1d", 0.5, 0.5, 0.5], ["Mg", "4i", 0, 0.5, 0.2525], ["Mn", "1c", 0.5, 0.5, 0], ["O", "2e", 0, 0.5, 0.5], ["O", "2f", 0, 0.5, 0], ["O", "2g", 0, 0, 0.2562], ["O", "2h", 0.5, 0.5, 0.2553]], "relaxed_in": "r²SCAN+U (U = 1.7 eV on Mn)", "starting_structure": "a calculated one from the Materials Project"}, "ground_state": {"method": "r²SCAN+U", "program": "our DFT code", "energy_above_hull_meV_per_atom": 66, "magnetic_order": "ferromagnetic", "kind_of_order_is_decided_in_this_method": false}, "notes_on_the_results": {"notes": ["No conductivity was calculated, since the Boltzmann equation needs every phonon to be real.", "The imaginary modes weren't calculated again with more k-points, although too few can make one where the bands are steep.", "There are imaginary modes at 4 of the 6 wavevectors that were calculated. The lowest calculated mode is 296i cm⁻¹ at A. It has 100% of its kinetic energy on O, and moves the atoms mostly perpendicular to c. O moves furthest. So the crystal, as calculated, would distort at 0 K.", "The remaining notes are on the crystal's structure and ground state.", "Another structure of this formula, one from the Materials Project in space group P4/mmm too but with its atoms arranged differently, lies 10 meV per atom below the crystal.", "The magnetic order is undecided, since the lowest states are too close to rank with confidence.", "The ground state's Fermi level lies about 1.2 eV below a gap of about 1.3 eV, with 1 hole between them for every 16 atoms.", "The crystal comes out as a metal with its U, which suits insulators: a U favours moments, and an order of charges or orbitals that would open a gap can be missed."]}, "run_times": {"this_property": ["Our DFT code, r²SCAN+U single point, 49 runs (spin-polarised): from 15 s (16 atoms, 512 k-points) to 2.6 min (32 atoms, 256 k-points) on 16 vCPUs (AMD EPYC), summing to 75 min.", "phonopy, phonon spectrum and thermal properties from given force constants (16 atoms): 1 s on 4 vCPUs (AMD EPYC).", "phonopy, phonon density of states from given force constants (16 atoms): 1 s on 4 vCPUs (AMD EPYC).", "Together these used 20 vCPU-hours."]}}